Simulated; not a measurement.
{"formula": "CaMnAl4SiO3(PO4)3(OH)5", "space_group": "C2/m", "property": "a calculation that gave no result", "of": {"calculation": "Bader's analysis"}, "method": {"name": "Bader's analysis, for the crystal as relaxed in r²SCAN+U (U = 1.7 eV on Mn)", "program": "dft"}, "notes": ["The remaining notes are on the crystal's structure and ground state.", "In our tests on oxides of divalent Mn or Ni, the gap in r²SCAN with a U was mostly too narrow, by up to 1.8 eV.", "r²SCAN+U can choose the wrong magnetic order, or give one to a crystal that really has none."], "structure": {"cell": {"a": 17.171, "b": 11.471, "c": 7.319, "beta": 113.78}, "sites": [["Ca", "4g", 0, 0.2424, 0], ["Mn", "4i", 0.2134, 0, 0.9474], ["Al", "8j", 0.1176, 0.3714, 0.7707], ["Al", "8j", 0.1322, 0.1337, 0.4978], ["H", "4i", 0.173, 0, 0.3024], ["H", "4i", 0.31, 0, 0.6263], ["H", "4i", 0.3614, 0, 0.9374], ["H", "8j", 0.046, 0.2903, 0.4536], ["Si", "4i", 0.4479, 0, 0.6628], ["P", "4i", 0.0337, 0, 0.7669], ["P", "8j", 0.2097, 0.2457, 0.194], ["O", "4i", 0.0929, 0, 0.6462], ["O", "4i", 0.0957, 0, 0.9849], ["O", "4i", 0.1776, 0, 0.4383], ["O", "4i", 0.3473, 0, 0.0564], ["O", "4i", 0.3674, 0, 0.7298], ["O", "4i", 0.4056, 0, 0.418], ["O", "8j", 0.0043, 0.3835, 0.7548], ["O", "8j", 0.0228, 0.1094, 0.2828], ["O", "8j", 0.0885, 0.2585, 0.5779], ["O", "8j", 0.1384, 0.2684, 0.9863], ["O", "8j", 0.1639, 0.2241, 0.3307], ["O", "8j", 0.2306, 0.1474, 0.7391], ["O", "8j", 0.2376, 0.3617, 0.8151]], "relaxed_in": "r²SCAN+U (U = 1.7 eV on Mn)", "starting_structure": "a calculated one from the Materials Project"}, "ground_state": {"method": "r²SCAN+U", "program": "dft", "energy_above_hull_meV_per_atom": 0, "magnetic_order": "antiferromagnetic"}, "notes_on_the_results": {"notes": ["The DFT code has no result, since this run didn't finish."]}, "run_times": {"this_calculation": ["r²SCAN+U single point with Bader charges, stopped by an error, 2 runs (70 atoms, 72 k-points, spin-polarised): 4.5 to 5.4 min each on 16 vCPUs (AMD EPYC).", "r²SCAN+U single point with Bader charges, stopped by an error (70 atoms, 72 k-points, spin-polarised): 6.0 min on 32 vCPUs (AMD EPYC).", "Together these used 5.8 vCPU-hours."]}}